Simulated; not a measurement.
{"formula": "Hf5Ru6Al", "space_group": "Immm", "property": "plasma frequency and Fermi velocity", "method": {"name": "r²SCAN", "program": "The DFT code and BoltzTraP2 26.3.1", "known_error": "In our tests on 28 metals, its plasma frequencies missed the measured ones by 13% in the median and were mostly too high, most of all in the magnets Fe and FeSn, at 1.7 and 2.6 times the measured."}, "notes": ["BoltzTraP2 interpolated the bands from 454 irreducible k-points. The sums over the Fermi surface are at 300 K, without spin–orbit coupling. The plasma frequency is Drude's, unscreened. All electrons are taken to have one mean free path λ, which isn't calculated. Correlations that make electrons heavier are left out."], "structure": {"cell": {"a": 4.513, "b": 6.397, "c": 13.54}, "sites": [["Hf", "2a", 0, 0, 0], ["Hf", "4i", 0, 0, 0.3402], ["Hf", "4j", 0.5, 0, 0.1681], ["Ru", "4h", 0, 0.2505, 0.5], ["Ru", "8l", 0, 0.2506, 0.1663], ["Al", "2d", 0.5, 0, 0.5]], "relaxed_in": "r²SCAN", "starting_structure": "a calculated one from the Alexandria database"}, "values": {"plasma_frequency_eV": 3.85, "rms_fermi_velocity_1e5_m_per_s": 7.1, "resistivity_times_mean_free_path_1e-16_ohm_m2": 24.0, "lowest_plasma_frequency_eV": 3.63, "highest_plasma_frequency_eV": 4.19, "resistivity_times_mean_free_path_along_best_axis_1e-16_ohm_m2": 20.5, "resistivity_times_mean_free_path_along_worst_axis_1e-16_ohm_m2": 27.0}, "ground_state": {"method": "r²SCAN", "program": "dft", "energy_above_hull_meV_per_atom": 0, "magnetic_order": "none"}, "notes_on_the_results": {"notes": ["The plasma frequency is 4.19 eV along b, 3.72 along a and 3.63 along c, with a root mean square of 3.85. On their own k-mesh, these sums have 0.18 states per eV and atom at the Fermi level.", "The resistivity times λ is 20.5 × 10⁻¹⁶ Ω m² along b, 25.6 along a and 27.0 along c, with a harmonic mean of 24.0."]}, "run_times": {"this_property": ["r²SCAN single point with band energies, 5 runs (12 atoms, 240 k-points): from 12 s (bands at 77 k-points) to 32 s (bands at 320 k-points) on 16 vCPUs (AMD EPYC), summing to 1.9 min.", "BoltzTraP2, band interpolation and Boltzmann transport, 3 runs (12 atoms, 4 bands): from 3 s (77 irreducible k-points) to 5 s (454 irreducible k-points) on 4 vCPUs (AMD EPYC), summing to 12 s.", "Together these used 32 vCPU-minutes."]}}